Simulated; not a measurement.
{"formula": "Sr3Ti2VO9", "space_group": "C2/m", "property": "band gap", "method": {"name": "HSE06, without phonons or spin–orbit coupling", "program": "dft", "known_error": "In our tests on seven magnetic oxides of Ti or V, HSE06's gap was 0.9 to 2.2 eV wider than the measured one."}, "notes": ["Whether the gap is direct is judged in the zone of the magnetic cell, which is twice as large as the crystal's primitive cell and folds its bands.", "HSE06 can hold up moments and open a false gap in a compound that is really a metal, as many with one d electron or a mixed valence are.", "The remaining notes are on the crystal's structure and ground state.", "r²SCAN+U can choose the wrong magnetic order, or give one to a crystal that really has none.", "A U can give moments to a compound with one d electron that really has none, as it does the metal SrVO₃, and VO₂, whose ions really pair.", "With a U, an order of the d orbitals can distort a crystal far more than it really does."], "values": {"band_gap_eV": 2.14, "gap_type": "indirect, but nearly direct", "least_direct_gap_eV": 2.16, "sizes_of_the_largest_moments_within_atomic_spheres_μB": {"V": 0.76}}, "structure": {"cell": {"a": 9.503, "b": 5.532, "c": 6.745, "beta": 90.78}, "sites": [["Sr", "2a", 0, 0, 0], ["Sr", "4i", 0.3334, 0, 0.334], ["Ti", "4i", 0.3347, 0, 0.8319], ["V", "2c", 0, 0, 0.5], ["O", "2b", 0, 0.5, 0], ["O", "4e", 0.25, 0.25, 0], ["O", "4i", 0.1558, 0, 0.6672], ["O", "8j", 0.089, 0.2518, 0.3361]], "relaxed_in": "r²SCAN+U (U = 1.4 eV on Ti and 1 eV on V)", "starting_structure": "a calculated one from the Alexandria database"}, "ground_state": {"method": "r²SCAN+U", "program": "dft", "energy_above_hull_meV_per_atom": 3, "band_gap_eV": 0.77, "magnetic_order": "antiferromagnetic"}, "notes_on_the_results": {"notes": ["The remaining notes are on the crystal's structure and ground state.", "The crystal's relaxation began in space group P-3m1 with 15 atoms in the primitive cell, and didn't keep that symmetry."]}, "run_times": {"this_property": ["HSE06 single point with band energies (30 atoms, 24 k-points, bands at 9 k-points, spin-polarised): 2.0 min on 16 vCPUs (AMD EPYC)."]}}